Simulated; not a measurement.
{"formula": "KAmPo2", "space_group": "R-3m", "property": "relaxed structure and formation energy", "method": {"name": "r²SCAN+rVV10", "program": "dft", "known_error": "On compounds of Pa to Cm in our tests, with or without rVV10, it missed over 50 measured formation enthalpies by 0.07 to 0.08 eV per atom and 147 volumes by 2.2% on average."}, "notes": ["DFT took every step of the relaxation. No distortion of lower symmetry was looked for, except any that an order of spins or orbitals brings, so the crystal may be unstable against one.", "The values with spin–orbit coupling rest on a further run, with no atom moved and the spins started along c. All the others leave it out. With Pa to Cm we haven't tested the coupling's effect on the formation energy against measurement, and it can differ much between functionals and between programs.", "The hull is built from a list of measured and predicted phases of these elements, in the same method. Most of those were relaxed by a learned potential and then loosely by DFT, which in a few left the potential's cell as it was.", "In our tests the cohesive energies of Th to Cm missed by up to 1 eV per atom.", "Without spin–orbit coupling, which lowers free atoms of Tl, Pb, Bi and Po, the cohesive energy is too high.", "The density takes Po's mass number as 209.", "The density takes Am's mass number as 243.", "The states at the Fermi level are averaged over about 0.1 eV.", "Our list of phases has no other structure of this formula, so none was compared.", "Nearly all the compounds of Am and Po from which the hull is built are copies of like elements' compounds, so a missing competing phase is likelier than usual.", "A partly filled 5f shell has several states in r²SCAN, and a calculation can end in one that is up to 0.1 eV per atom above the lowest, with another gap and another ranking of the magnetic orders. In our tests, r²SCAN's volumes for metals with moments on americium ran from 4 to 15% too large. In our tests against measurement, r²SCAN bound trivalent americium too weakly, by about 0.8 eV for each Am atom, and tetravalent by 0.4. So it can make americium divalent where it really isn't.", "The moments on americium are the spins alone, without the orbital moment. In trivalent americium, the usual kind, the orbital moment cancels the spin, so americium may really have no moment.", "DFT can miss strong correlation in the 5f bands of americium, so the real states at the Fermi level may be quite different.", "r²SCAN+rVV10 can give a metal moments that are too large, or that the real one lacks, and can choose the wrong order."], "caution": "Some of these results are doubtful; see the notes after them.", "structure": {"cell": {"a": 4.685, "c": 24.659}, "sites": [["K", "3a", 0, 0, 0], ["Am", "3b", 0, 0, 0.5], ["Po", "6c", 0, 0, 0.2388]], "relaxed_in": "r²SCAN+rVV10", "before_relaxation": {"source": "a guess, made by putting other elements into another crystal's structure, with its cell estimated from like compounds, by learned potentials and a fit to DFT's volumes", "space_group": "R-3m", "cell": {"a": 4.638, "c": 24.735}, "sites": [["K", "3a", 0, 0, 0], ["Am", "3b", 0, 0, 0.5], ["Po", "6c", 0, 0, 0.2386]]}}, "values": {"formation_energy_eV_per_atom": -1.176, "energy_above_hull_meV_per_atom": 9, "cohesive_energy_eV_per_atom": 3.28, "band_gap_eV": 0.0, "states_at_fermi_level_per_eV_per_atom": 0.82, "unenhanced_sommerfeld_coefficient_mJ_per_K2_per_mol_of_atoms": 1.93, "density_g_per_cm3": 7.44, "volume_Å3_per_atom": 39.06, "magnetic_order": "antiferromagnetic", "kind_of_order_is_decided_in_this_method": false, "net_moment_μB_per_formula_unit": 0.0, "formation_energy_with_spin_orbit_eV_per_atom": -1.129, "band_gap_with_spin_orbit_eV": 0.0, "states_at_fermi_level_with_spin_orbit_per_eV_per_atom": 0.86, "dimensions_of_bonding": 3, "is_polar": false, "nearest_neighbours_Å": {"Am–Po": 3.24, "K–Po": 3.57}, "neighbours": {"K": "6 Po at 3.57 Å [octahedron, angles 82 to 98°]", "Am": "6 Po at 3.24 Å [octahedron]", "Po": "3 Am at 3.24 Å and 3 K at 3.57 Å"}, "lowest_mixture_of_other_formulas": [{"formula": "KAm2Po3", "space_group": "P-3m1", "share_of_atoms": 0.75, "formation_energy_eV_per_atom": -1.284, "structure_is_by_analogy": true}, {"formula": "KPo", "space_group": "Pbam", "share_of_atoms": 0.25, "formation_energy_eV_per_atom": -0.887, "structure_is_by_analogy": true}], "energy_above_that_mixture_meV_per_atom": 9}, "notes_on_the_results": {"notes": ["The formation energy is relative to bcc K, double hcp Am (antiferromagnetic in r²SCAN+rVV10, unlike the real metal) and simple cubic Po.", "The relaxed crystal is itself among the listed phases, one built by analogy with a form of KNdTe₂.", "Polonium and americium have no stable isotopes, so this crystal is radioactive.", "The magnetic order is undecided, since the lowest states are too close to rank with confidence."]}, "run_times": {"relaxation_and_ground_state": ["r²SCAN+rVV10 single point, 3 runs (spin-polarised): from 23 s (4 atoms, 256 k-points, light settings) to 62 s (8 atoms, 128 k-points, light settings) on 4 vCPUs (Intel Xeon), summing to 1.9 min.", "r²SCAN+rVV10 single point, 4 runs (spin-polarised, light settings): from 19 s (8 atoms, 128 k-points) to 43 s (16 atoms, 64 k-points) on 16 vCPUs (Intel Xeon), summing to 1.8 min.", "r²SCAN+rVV10 relaxation, 4 runs (spin-polarised): from 3.0 min (4 atoms, 256 k-points, 14 steps) to 5.9 min (4 atoms, 1,568 k-points, 11 steps) on 16 vCPUs (Intel Xeon), summing to 17 min.", "r²SCAN+rVV10 single point with band energies (8 atoms, 784 k-points, bands at 88 k-points, spin-polarised): 82 s on 16 vCPUs (Intel Xeon).", "r²SCAN+rVV10 single point with density of states (8 atoms, 100 k-points, 800-point k-mesh for the density of states, spin-polarised): 27 s on 16 vCPUs (Intel Xeon).", "r²SCAN+rVV10+SOC single point with density of states (8 atoms, 100 k-points, 800-point k-mesh for the density of states): 4.7 min on 16 vCPUs (Intel Xeon).", "Together these used 6.9 vCPU-hours."]}}